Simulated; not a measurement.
{"property": "XPS core-level shifts at a defect", "host": "zinc-blende GaAs", "formula": "GaAs", "space_group": "F-43m", "defect": "N on a site of As next to an interstitial H", "symbol": "N_As–H_i(+1)", "charge": 1, "series": ["Core-level shifts of N in zinc-blende GaAs", "Core-level shifts of the host's atoms around a guest on a site of As next to an interstitial H in zinc-blende GaAs"], "method": "Every value is calculated by DFT, and not measured, in the plane-wave PAW program VASP 6.6.1. The cell has 216 sites, on a lattice from r²SCAN in our DFT code, with one mean-value k-point, a cutoff of 410 eV, a finer grid for the density than usual and the PAW files As_GW, Ga_GW, H and N. The Ga that gets a hole has Ga_d_GW instead, whose d shell is in the valence, both with the hole and without, but not in the relaxation or the table of atoms. The start is the lowest state of this charge in an earlier search of many sites, shapes and spins, in r²SCAN and HSE06. Its relaxation is in the meta-GGA r²SCAN, as a closed shell. That state's bonds, charges and core levels are used to choose at most three atoms, within 5.5 Å of the defect. On that structure, r²SCAN, the screened hybrid HSE06 and the GGA PBEsol give each one's binding energy as the difference of two total energies (ΔSCF), without and with a whole core hole. Its electron leaves the cell, the valence electrons relax, and the atoms and the other core electrons are held. The hole has no spin, and there is no spin–orbit coupling. Such an energy holds a constant of the PAW file, so only its shift is given, from a reference in the same supercell. Our own code aligns each cell with the perfect one by its far atoms' core levels, and takes out the potential of a charged defect's images, as Kumagai and Oba's point charges (Phys. Rev. B 89, 195205) in the crystal's calculated static permittivity. Bader charges are from critic2, with the smooth valence density summed in the whole density's basins, so they can differ from all-electron ones. The warm-ups start from neutral atoms' density, which in a charged cell draws a harmless warning from VASP's mixer (BRMIX).", "definitions": "A positive shift is to a higher binding energy. It's that between two peaks of one sample, with one Fermi level, in the limit of few defects. A defect that moves the Fermi level also moves all the peaks together, which isn't counted. A charged defect's own potential is counted, with no screening by free carriers or by a nearby defect of the other sign. The initial-state part is from the Kohn–Sham core level in the ground state, and the screening part is the rest, which is negative where the electrons screen the hole better than at the reference. The final state is the one that an SCF with a closed shell reached, and there are no satellites, widths or intensities. Few atoms lie beside a dilute defect, so a shift doesn't show that its peak could be seen. A small v is a vacancy.", "lab_check": "This method missed its lab check, whose mark was a mean miss of 25%. On 36 shifts of a host's atom with one or two known bonds changed, r²SCAN's mean miss was 0.63 eV, or 56% of the measured shifts' mean size (59% in HSE06 and 52% in PBEsol). Of the 34 that were measured at 0.3 eV or more, it gave 33 the right sign and 1 almost no shift, but it gave the smaller shift of Si–H in silicon the wrong sign. All are lines of O, C, Si, Ge or As, so no metal's line was checked, and none was measured at a lone defect in a bulk crystal. They are of the same bond at a surface, at an interface or in a film, where its strain, screening and charge differ. Our shift was too large in 13 of the 14 where our defect was charged (mostly O–H), and too small in 15 of the 22 where it was neutral. On 6 shifts between two forms of a guest, mostly in heavily doped or implanted samples, r²SCAN's mean miss was 2.55 eV (89%), with every sign right. Most of that miss is from two shifts in SiO₂ between forms of opposite charge, which it made about 2.5 times too large.", "known_error": "In our tests in r²SCAN, a cell about twice as large moved 35 shifts at 16 charged defects by a mean 0.02 eV (1.5% of their mean size) and at most 0.08, and 12 shifts at 6 neutral ones by a mean 0.04 eV (6%) and at most 0.15, at a deep defect in silicon. A cutoff of 600 eV with harder PAW files for the light elements moved 20 shifts by a mean 0.01 eV (0.7%). Like atoms' core levels in the perfect cells differ by up to 0.04 eV, and mostly by under 0.01, so a shift of under 0.1 eV means little. Searching 61 defects again, with three times the random moves, found a lower state at 7 of their 183 stable charges (4%).", "notes": ["H has no core level.", "With one k-point, atoms that should be alike beside a deep defect in silicon can differ in their places and shifts, and the most shifted of them is the one given. This host's narrow gap probably gives it the same error.", "This PAW file for As freezes the shallow 3d shell that holds the hole, which can put its shifts off, above all beside O or F. "], "lines": [{"line": "N 1s", "atom": "N2", "which": "the defect's own N", "neighbours_in_r²SCAN": "1 H at 1.03 Å and 3 Ga at 2.07 Å", "Bader_charge_in_r²SCAN_e": -1.28, "against": "the line of N_As(0) in the same crystal", "note": "With the hole the far atoms feel only part of the charge that they do of a hole in the perfect crystal (75% in PBEsol). So some charge may have fallen towards that hole, or another final state may lie close by, and this shift is less sure.", "shift_eV": {"r²SCAN": 0.81, "HSE06": 0.8, "PBEsol": 0.7}, "agreement_between_methods": "The three methods agree on the sign. They span 0.11 eV, or 14% of their mean size.", "parts_in_r²SCAN_eV": {"initial_state": 0.25, "screening": 0.56}, "alignment_and_images_included_in_r²SCAN_eV": 0.18, "reference_sites_in_r²SCAN": [{"neighbours": "4 Ga at 2.07 Å", "Bader_charge_e": -1.34}]}, {"line": "Ga 2p", "atom": "Ga5", "which": "the Ga whose bonds the defect changes most, or one of several such, which is on or near a site of its own, 2.1 Å from the nearest part of the defect", "neighbours_in_r²SCAN": "1 N at 2.07 Å and 3 As at 2.44 to 2.51 Å", "Bader_charge_in_r²SCAN_e": 0.87, "against": "the line of Ga in the perfect crystal", "shift_eV": {"r²SCAN": 0.52, "HSE06": 0.54, "PBEsol": 0.47}, "agreement_between_methods": "The three methods agree on the sign. They span 0.07 eV, or 14% of their mean size.", "parts_in_r²SCAN_eV": {"initial_state": 0.37, "screening": 0.15}, "alignment_and_images_included_in_r²SCAN_eV": 0.14, "reference_sites_in_r²SCAN": [{"neighbours": "4 As at 2.45 Å", "Bader_charge_e": 0.67}]}, {"line": "As 3d", "atom": "As8", "which": "of the As at and around the defect, the one with the largest initial-state shift, which is on or near a site of its own, 3.6 Å from the nearest part of the defect", "neighbours_in_r²SCAN": "4 Ga at 2.38 to 2.49 Å", "Bader_charge_in_r²SCAN_e": -0.66, "against": "the line of As in the perfect crystal", "shift_eV": {"r²SCAN": 0.4, "HSE06": 0.4, "PBEsol": 0.36}, "agreement_between_methods": "The three methods agree on the sign. They span 0.04 eV, or 10% of their mean size.", "parts_in_r²SCAN_eV": {"initial_state": 0.41, "screening": -0.01}, "alignment_and_images_included_in_r²SCAN_eV": 0.14, "reference_sites_in_r²SCAN": [{"neighbours": "4 Ga at 2.45 Å", "Bader_charge_e": -0.67}]}], "structure_in_r²SCAN": {"shape": "One H lies between the sites, with 1 N at 1.03 Å and 4 Ga at 2.50 to 2.52 Å. One N lies 0.45 Å from a 4-fold site of As, with 1 H at 1.03 Å and 3 Ga at 2.07 Å. Those two atoms are 1.03 Å apart.", "largest_force_eV_per_Å": 0.03, "triplet_above_the_closed_shell_at_this_structure_and_k_point_eV": 1.29, "references": {"N_As(0)": "One N lies on a 4-fold site of As, with 4 Ga at 2.07 Å."}, "primitive_cell_Å": ["2.8340 -2.8341 0.0000", "-2.8340 0.0000 -2.8340", "2.8340 2.8341 0.0000"], "supercell_matrix": [[3, 6, 3], [3, 0, 3], [3, 0, -3]], "nearest_image_Å": 17}, "run_times": ["r²SCAN relaxation in VASP, with core levels and a triplet's single point, 2 runs (216 to 217 atoms): 2,160 to 2,171 s each on 16 vCPUs (AMD EPYC, Intel Xeon).", "r²SCAN relaxation of the perfect cell in VASP, with core levels (216 atoms): 655 s on 16 vCPUs (AMD EPYC).", "r²SCAN single point in VASP, and its Bader charges in critic2, 3 runs (216 to 217 atoms): 976 to 1,378 s each on 16 vCPUs (AMD EPYC, Intel Xeon).", "r²SCAN single points without a core hole and with each, in VASP, from a semilocal warm-up, 5 runs (216 to 217 atoms): 730 to 1,693 s each on 16 vCPUs (AMD EPYC).", "HSE06 single point without a core hole, in VASP, from a semilocal warm-up, 5 runs (216 to 217 atoms): 1,531 to 3,233 s each on 16 vCPUs (AMD EPYC, Intel Xeon).", "HSE06 single point with a core hole, in VASP, from a semilocal warm-up, 6 runs (216 to 217 atoms): 1,613 to 3,235 s each on 16 vCPUs (AMD EPYC, Intel Xeon).", "PBEsol single points without a core hole and with each, in VASP, from a semilocal warm-up, 5 runs (216 to 217 atoms): 564 to 1,160 s each on 16 vCPUs (AMD EPYC, Intel Xeon).", "PBEsol single point without a core hole, in VASP, from a semilocal warm-up (216 atoms): 140 s on 16 vCPUs (Intel Xeon)."]}